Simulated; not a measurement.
{"formula": "PtSnSe", "space_group": "Pca2_1", "property": "point defect", "of": {"defect": "As on Se's site"}, "method": {"name": "HSE06 supercell at one k-point, with the atoms held where r²SCAN left them after a search in PBEsol, and corrected for its size", "program": "VASP 6.6.1, with our DFT code for the band gap and the permittivities, and pydefect 0.10.1 for the correction", "known_error": "Only two deep acceptors' levels were checked, which were 0.06 and 0.13 eV deeper than measured."}, "notes": ["Charges from +1 to −1 were calculated, in a supercell of 48 atoms whose images lie 10.9 Å apart. There, at one mean-value k-point, away from Γ, VASP relaxed eight defect structures with PBEsol, and then, with r²SCAN, the best at each charge that the defect held. A relaxation stops, often at its first step in the second functional, once it is predicted to gain under 4 meV more in the first or 8 meV in the second, and that gain is counted. One that runs out of steps may have up to 50 meV left. The size correction (after Kumagai and Oba) uses a static permittivity of 25 to 29 by axis.", "This method can miss carriers that trap themselves on low-spin Co in its oxides, so it may miss one on Pt here, and a shallow level may in truth be deep.", "Only the nearest neighbours are listed, so longer bonds may be left out.", "A shallow level's depth isn't the hybrid's own, since the model takes its mass and permittivity from the study in r²SCAN."], "caution": "Some of these results are doubtful; see the notes after them.", "structure": {"cell": {"a": 6.319, "b": 6.335, "c": 6.297}, "sites": [["Pt", "4a", 0.0009, 0.2457, 0], ["Sn", "4a", 0.1207, 0.6276, 0.1201], ["Se", "4a", 0.1223, 0.1286, 0.3783]], "relaxed_in": "r²SCAN", "starting_structure": "a calculated one from the Materials Cloud three-dimensional crystals database, as copied in the data set Massive Atomic Diversity"}, "values": {"host_band_gap_eV": 0.64, "stable_charges": [0, -1], "transition_levels": [{"charges": "0/-1", "above_valence_band_eV": 0.0, "below_conduction_band_eV": 0.64, "kind": "shallow acceptor"}]}, "ground_state": {"method": "r²SCAN", "program": "our DFT code", "energy_above_hull_meV_per_atom": 0, "magnetic_order": "none"}, "notes_on_the_results": {"notes": ["VASP then ran HSE06 on two of the defect's structures and on the perfect cell, with the atoms held. Those are the states that were stable in r²SCAN or might become so, and the hybrid hasn't tested any other charge. The valence-band top is the perfect cell's highest level, moved by r²SCAN's step from its k-point to the true top, and the gap of 0.6 eV is HSE06's by our DFT code. These values leave out spin–orbit coupling, which hardly changes the ground state's gap.", "As the Fermi level rises through the gap, the defect's charge goes from 0 to −1. (0/−1) is shallow: no deeper state of its hole was found, and a hydrogen-like model with a calculated band mass of 0.34 free-electron masses binds it by under 0.01 eV. No positive state was found to be stable in the gap.", "Counting from the valence-band top, the study from r²SCAN's energies, in the same gap, has (0/−1) shallow, under 0.01 eV from the valence-band top by a hydrogen-like model.", "At a charge of −1, it has 3 Pt at 2.55 to 2.58 Å and 1 Sn at 2.63 Å, where Se had 3 Pt at 2.61 Å and 1 Sn at 2.66 Å.", "In HSE06 some of the charge is in a band at a charge of 0, so that state is left out.", "These further numbers aren't settled. A state at a charge of 0 isn't counted, since some of the charge is in a band. If it is counted, then by HSE06's own states, at 0 and −1, (0/−1) lies 0.07 eV above the valence-band top. The energy of so spread a hole depends on the cell. At its one k-point, the perfect crystal's highest filled level lies 0.37 eV below the valence-band top, and the hole gains up to 0.13 eV by exchange with itself.", "The remaining notes are on the crystal's structure and ground state.", "In r²SCAN, a gap as narrow as this crystal's is often half the real one, or less."]}, "run_times": {"this_property": ["Our DFT code, r²SCAN single point (12 atoms, 36 k-points): 12 s on 4 vCPUs (AMD EPYC).", "Our DFT code, HSE06 single point with band energies, 2 runs (12 atoms, 54 k-points): 1.8 min (bands at 1 k-point) and 2.9 min (bands at 6 k-points) on 16 vCPUs (AMD EPYC).", "Our DFT code, HSE06 single point (12 atoms, 54 k-points): 75 s on 16 vCPUs (AMD EPYC).", "Our DFT code, r²SCAN single point with band energies (12 atoms, 5×5×5 k-mesh, bands at 4 k-points): 19 s on 4 vCPUs (AMD EPYC).", "Our DFT code, r²SCAN DFPT Γ-point phonons, permittivity and Born charges with their ground state (12 atoms, 150 k-points, 576-point k-mesh for the density and further k-points of its own for the field's response): 5.6 min on 16 vCPUs (AMD EPYC).", "pydefect, finite-size charge corrections, 8 runs: 2 to 3 s each on 4 vCPUs, summing to 17 s.", "Its runs, timed or not, include those on the perfect crystal, and the semilocal search for the defect's structures."]}}